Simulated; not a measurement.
{"material": "amorphous SiO₂/largely crystalline HfO₂ with an oxide layer of 75% Li and 25% Ta", "family": "dipole layers between amorphous silica and largely crystalline hafnia", "design": {"dopant": "Ta", "codopant": "Li", "share": 75}, "added_cations_1e14_per_cm2": {"Li": 5.44, "Ta": 1.81}, "method": "Learned potentials made this structure. NEP89 quenched the two films, and PET-MAD relaxed them, and then, with every mass set to 25 u, melted the middle of the stack at 5000 K, held it at 3200 K for 4.5 ps, cooled it to 1400 K in 9 ps and then to 100 K, and relaxed it. r²SCAN at 500 eV (PAW, Γ point, dipole correction) then relaxed it for up to 12 steps, towards 0.12 eV/Å. Atoms tagged 0 stayed where the potentials put them, and those tagged 2 moved as one body. The undoped stacks' and crystalline oxides' values were calculated beforehand in the DFT code, with the same PAW files. A threshold shift is the vacuum step of a blank, which is the same stack with a layer of HfO₂, less this stack's.", "check_against_measurements": "This method missed its check: for six elements, differences between mean shifts were 0.32 V off, where 0.25 was allowed and predicting no change gives 0.44. That supports a large change's direction, and not its size. The other quantities are unchecked. No measured shift was compared for Li.", "limits": "There is no silicon channel, gate metal or fixed charge, and the layer was put at the interface by hand. The potentials have no explicit long-range electrostatics. PET-MAD's energies favour large dipoles more than r²SCAN's do, so it probably exaggerates differences between layers. The slab's free faces can set its gap. The melt's height is fixed by an assumed volume for each oxide, which the added thickness mostly repeats.", "note": "This is one small glass. Its step scatters from glass to glass by 0.6 to 1.2 V, depending on the layer, so only the mean of many is a prediction. A state's shares are as the DFT code divides it among the atoms, and another division would give other shares.", "zero_of_the_shifts": "The blank only adds HfO₂ to HfO₂, which should shift nothing, yet its vacuum step lies 0.26 ± 0.05 V from that of the stack with no layer, for an unknown cause. So the zero of these shifts is unsure by about that much, and those from the blank were mostly more negative than the measured ones.", "threshold_shift_of_all_cells_V": {"mean": -0.899, "standard_error": 0.077, "cells": 127, "mean_from_the_stack_with_no_layer": -0.644}, "r2SCAN": {"vacuum_step_hafnia_less_silica_eV": -1.063, "slab_gap_eV": 4.23, "highest_filled_state_shares": {"O": 0.95, "Si": 0.0, "Hf": 0.05, "Ta": 0.0, "Li": 0.0}, "lowest_empty_state_shares": {"O": 0.36, "Si": 0.01, "Hf": 0.63, "Ta": 0.0, "Li": 0.0}, "threshold_shift_V": 0.097, "largest_force_left_eV_per_angstrom": 0.086, "dopants": {"Li": {"effective_coordination_number": 3.32, "oxygen_bond_angstrom": 1.945, "share_of_its_oxygens_on_Si": 0.72, "share_of_its_oxygens_on_Hf": 0.78}, "Ta": {"effective_coordination_number": 4.77, "oxygen_bond_angstrom": 1.905, "share_of_its_oxygens_on_Si": 0.67, "share_of_its_oxygens_on_Hf": 0.11}}, "Si_O_Si_bridges": 38, "oxygens_on_one_Si": 20, "O_O_bonds": 0}, "HSE06_on_that_structure": {"vacuum_step_hafnia_less_silica_eV": -1.144, "slab_gap_eV": 5.373}, "structure_from_the_learned_potentials": {"cell_angstrom": [10.5, 10.5, 28.0], "elements": "O Si Si Si O O O Si O O O O O O O Si O O Si Si O O Si O O Si O O Si O Si O Si O Si O O O Si O O O O O Si Si O O O Si O O O O Si O O Si O O O O O Si O Si O Si Si Si O O O O Hf O O O Hf Hf O Hf O Hf Hf O O Hf O O O O Hf O O O O Hf Hf O O O Hf O O Hf O O O O Hf O Hf Hf O O Hf Hf Hf O O O O O O O O O Hf O O Hf Hf Hf Hf O O O O Hf O O O O O Ta O Li O Li O Li Ta Li O O O O Li Li", "tags": "0001010110010101001110110111000101111000000100001001010101111010110001011212121111122222121211121222222211212221121212112122121111212212112221111111111111111111", "positions_angstrom": [[7.743, 0.365, 5.518], [9.655, 6.299, 8.136], [7.18, 1.645, 6.393], [1.065, 6.641, 11.568], [1.966, 5.513, 5.72], [2.793, 3.84, 9.683], [10.245, 7.582, 7.352], [2.159, 9.096, 10.222], [1.65, 0.001, 10.864], [6.762, 8.245, 5.323], [7.498, 1.3, 7.971], [8.317, 9.76, 12.606], [8.402, 5.485, 7.486], [5.313, 1.604, 16.782], [0.429, 5.288, 8.058], [7.974, 9.583, 14.232], [3.124, 0.401, 6.744], [3.268, 7.054, 7.482], [2.312, 10.244, 16.919], [3.98, 2.829, 13.125], [7.003, 6.768, 10.405], [9.973, 4.476, 5.766], [5.618, 6.08, 10.784], [4.984, 6.78, 12.107], [5.882, 6.712, 7.311], [1.856, 3.729, 10.963], [10.188, 6.787, 12.386], [7.276, 10.094, 10.092], [1.796, 0.036, 7.614], [5.55, 1.588, 6.193], [4.544, 6.226, 8.069], [2.395, 6.789, 12.517], [3.195, 3.532, 8.161], [9.42, 6.641, 9.677], [8.824, 4.062, 16.721], [7.462, 3.137, 16.59], [0.81, 2.502, 10.817], [1.057, 1.199, 8.509], [6.973, 10.341, 8.52], [4.412, 6.795, 5.184], [4.245, 4.676, 7.686], [9.366, 8.758, 5.332], [4.045, 2.17, 8.269], [5.794, 4.514, 11.058], [7.913, 9.271, 5.912], [8.308, 4.665, 6.089], [7.144, 5.593, 5.285], [2.264, 9.379, 8.66], [3.43, 1.644, 14.08], [2.872, 6.86, 5.904], [5.365, 10.351, 8.162], [4.532, 6.398, 9.649], [7.734, 9.245, 7.561], [3.547, 8.721, 10.961], [6.051, 6.814, 5.699], [9.686, 0.429, 10.444], [7.751, 3.126, 6.063], [8.286, 0.187, 11.238], [1.197, 7.824, 10.477], [6.481, 9.036, 14.588], [7.036, 3.675, 13.798], [1.903, 3.441, 7.149], [1.045, 5.11, 11.062], [0.908, 4.65, 6.626], [2.746, 3.555, 12.321], [3.696, 7.747, 12.234], [0.64, 10.018, 6.643], [0.274, 8.526, 6.152], [4.538, 0.976, 7.311], [0.648, 1.058, 10.118], [1.712, 7.989, 5.514], [5.173, 2.307, 12.194], [8.888, 0.921, 18.121], [2.138, 6.068, 20.995], [10.277, 2.51, 18.686], [10.111, 2.573, 20.788], [0.927, 4.202, 19.075], [2.139, 9.569, 20.998], [5.013, 2.701, 18.608], [5.286, 6.089, 18.533], [3.176, 3.031, 18.067], [9.753, 6.352, 18.674], [3.339, 10.1, 18.173], [3.604, 9.567, 22.395], [6.269, 0.824, 21.293], [7.384, 2.576, 20.996], [4.856, 6.074, 20.811], [6.269, 7.822, 21.294], [10.09, 3.02, 16.684], [4.899, 0.821, 22.768], [8.798, 8.006, 17.949], [7.715, 4.324, 22.812], [10.079, 9.591, 18.633], [6.012, 4.309, 19.222], [5.711, 6.583, 14.963], [7.381, 9.574, 20.998], [7.715, 6.52, 12.958], [3.604, 2.567, 22.395], [8.861, 2.573, 22.376], [10.153, 7.823, 22.743], [7.713, 0.826, 22.811], [10.11, 6.072, 20.788], [3.603, 6.068, 22.393], [4.856, 9.573, 20.812], [0.557, 7.862, 19.228], [5.184, 9.569, 18.613], [2.456, 7.817, 22.812], [8.569, 5.148, 15.562], [2.456, 4.318, 22.811], [4.9, 7.819, 22.768], [1.024, 0.818, 21.276], [4.933, 4.226, 16.815], [2.09, 4.941, 17.429], [1.024, 4.318, 21.273], [2.092, 3.859, 15.702], [2.456, 0.817, 22.816], [3.653, 2.626, 15.938], [8.861, 6.072, 22.376], [4.014, 7.715, 15.402], [3.975, 8.593, 13.54], [10.155, 4.319, 22.744], [6.836, 6.072, 17.181], [10.152, 0.822, 22.744], [4.9, 4.321, 22.769], [6.048, 7.829, 19.272], [4.857, 2.574, 20.812], [5.966, 0.904, 19.161], [2.952, 9.41, 15.687], [7.159, 7.918, 16.388], [3.366, 6.067, 18.352], [2.139, 2.566, 20.997], [6.336, 4.754, 15.453], [1.024, 7.819, 21.273], [8.86, 9.572, 22.376], [7.367, 1.067, 16.75], [7.383, 6.073, 20.996], [8.433, 4.292, 11.358], [8.906, 4.452, 18.328], [7.714, 7.822, 22.81], [6.269, 4.323, 21.294], [10.109, 9.572, 20.788], [2.604, 6.459, 15.709], [0.747, 0.836, 19.155], [2.125, 1.253, 16.403], [0.416, 6.056, 17.163], [6.884, 3.252, 12.057], [6.821, 9.707, 17.304], [3.456, 10.31, 14.075], [8.776, 8.378, 15.046], [2.663, 5.079, 14.36], [5.018, 8.012, 17.093], [6.247, 7.508, 13.393], [8.56, 6.142, 11.379], [9.116, 6.595, 14.229], [4.459, 3.896, 14.299], [8.156, 0.51, 15.027], [7.768, 1.636, 11.703], [0.853, 9.516, 17.123], [0.878, 2.376, 15.576], [1.075, 7.646, 16.334]]}, "structure_after_r2SCAN": {"cell_angstrom": [10.5, 10.5, 28.0], "elements": "O Si Si Si O O O Si O O O O O O O Si O O Si Si O O Si O O Si O O Si O Si O Si O Si O O O Si O O O O O Si Si O O O Si O O O O Si O O Si O O O O O Si O Si O Si Si Si O O O O Hf O O O Hf Hf O Hf O Hf Hf O O Hf O O O O Hf O O O O Hf Hf O O O Hf O O Hf O O O O Hf O Hf Hf O O Hf Hf Hf O O O O O O O O O Hf O O Hf Hf Hf Hf O O O O Hf O O O O O Ta O Li O Li O Li Ta Li O O O O Li Li", "tags": "0001010110010101001110110111000101111000000100001001010101111010110001011212121111122222121211121222222211212221121212112122121111212212112221111111111111111111", "positions_angstrom": [[7.743, 0.365, 5.518], [9.655, 6.299, 8.136], [7.18, 1.645, 6.393], [1.099, 6.75, 11.605], [1.966, 5.513, 5.72], [2.784, 3.885, 9.661], [10.245, 7.582, 7.352], [2.134, 9.201, 10.23], [1.623, 0.11, 10.859], [6.762, 8.245, 5.323], [7.498, 1.3, 7.971], [8.239, 10.086, 12.661], [8.402, 5.485, 7.486], [5.191, 2.047, 16.81], [0.429, 5.288, 8.058], [7.894, 9.986, 14.287], [3.124, 0.401, 6.744], [3.268, 7.054, 7.482], [2.125, 10.73, 16.872], [3.931, 3.043, 13.148], [7.017, 6.891, 10.376], [9.973, 4.476, 5.766], [5.616, 6.28, 10.814], [5.035, 7.104, 12.091], [5.882, 6.712, 7.311], [1.827, 3.833, 10.927], [10.239, 6.907, 12.44], [7.272, 10.172, 10.104], [1.796, 0.036, 7.614], [5.55, 1.588, 6.193], [4.544, 6.226, 8.069], [2.453, 6.92, 12.528], [3.195, 3.532, 8.161], [9.432, 6.664, 9.676], [8.669, 4.655, 16.786], [7.334, 3.683, 16.724], [0.761, 2.623, 10.759], [1.057, 1.199, 8.509], [6.973, 10.341, 8.52], [4.412, 6.795, 5.184], [4.245, 4.676, 7.686], [9.366, 8.758, 5.332], [4.045, 2.17, 8.269], [5.743, 4.731, 11.216], [7.913, 9.271, 5.912], [8.308, 4.665, 6.089], [7.144, 5.593, 5.285], [2.264, 9.379, 8.66], [3.363, 1.915, 14.153], [2.872, 6.86, 5.904], [5.365, 10.351, 8.162], [4.532, 6.459, 9.644], [7.734, 9.245, 7.561], [3.537, 8.869, 10.932], [6.051, 6.814, 5.699], [9.65, 0.566, 10.461], [7.751, 3.126, 6.063], [8.224, 0.402, 11.227], [1.17, 7.947, 10.526], [6.427, 9.365, 14.68], [6.974, 3.937, 13.903], [1.903, 3.441, 7.149], [1.075, 5.244, 11.043], [0.908, 4.65, 6.626], [2.703, 3.649, 12.272], [3.695, 7.973, 12.254], [0.64, 10.018, 6.643], [0.274, 8.526, 6.152], [4.538, 0.976, 7.311], [0.616, 1.155, 10.106], [1.712, 7.989, 5.514], [5.161, 2.473, 12.295], [8.784, 1.528, 18.13], [2.01, 6.742, 21.022], [10.173, 3.141, 18.721], [9.983, 3.246, 20.816], [0.794, 4.88, 19.08], [2.01, 10.242, 21.025], [4.897, 3.339, 18.587], [5.167, 6.762, 18.591], [3.033, 3.545, 18.065], [9.765, 6.944, 18.702], [3.18, 10.6, 18.107], [3.476, 10.241, 22.423], [6.14, 1.498, 21.321], [7.256, 3.249, 21.023], [4.728, 6.747, 20.839], [6.14, 8.496, 21.321], [9.976, 3.662, 16.732], [4.771, 1.495, 22.795], [8.697, 8.556, 18.025], [7.586, 4.998, 22.84], [9.939, 10.231, 18.674], [5.856, 4.969, 19.241], [5.366, 6.867, 14.831], [7.253, 10.247, 21.026], [7.712, 6.915, 12.954], [3.476, 3.24, 22.423], [8.733, 3.246, 22.404], [10.025, 8.496, 22.77], [7.585, 1.499, 22.838], [9.981, 6.745, 20.816], [3.475, 6.741, 22.421], [4.728, 10.246, 20.84], [0.471, 8.52, 19.263], [5.049, 10.233, 18.601], [2.328, 8.49, 22.839], [8.379, 5.675, 15.581], [2.328, 4.991, 22.839], [4.771, 8.492, 22.796], [0.896, 1.491, 21.304], [4.814, 4.62, 16.77], [2.0, 5.496, 17.342], [0.896, 4.991, 21.301], [2.009, 4.334, 15.66], [2.328, 1.491, 22.844], [3.517, 3.032, 15.942], [8.733, 6.745, 22.403], [3.921, 8.184, 15.428], [3.84, 8.93, 13.51], [10.026, 4.993, 22.772], [6.633, 6.637, 17.156], [10.024, 1.496, 22.771], [4.771, 4.995, 22.797], [5.922, 8.51, 19.29], [4.729, 3.248, 20.84], [5.831, 1.55, 19.196], [2.677, 9.816, 15.646], [7.146, 8.488, 16.554], [3.278, 6.592, 18.315], [2.011, 3.24, 21.025], [6.182, 5.191, 15.419], [0.895, 8.492, 21.301], [8.732, 10.245, 22.403], [7.251, 1.619, 16.749], [7.255, 6.746, 21.024], [8.402, 4.53, 11.53], [8.773, 5.112, 18.364], [7.586, 8.496, 22.838], [6.14, 4.997, 21.322], [9.981, 10.246, 20.816], [2.522, 6.91, 15.714], [0.623, 1.47, 19.187], [1.937, 1.745, 16.383], [0.344, 6.668, 17.129], [6.84, 3.463, 12.161], [6.76, 10.293, 17.396], [3.098, 10.622, 13.976], [8.754, 8.854, 15.137], [2.714, 5.526, 14.343], [4.949, 8.602, 17.078], [6.224, 7.837, 13.45], [8.566, 6.361, 11.43], [9.043, 7.022, 14.29], [4.36, 4.193, 14.254], [7.993, 0.956, 15.026], [7.697, 1.878, 11.576], [0.645, 10.084, 17.132], [0.715, 2.948, 15.58], [0.943, 8.244, 16.208]]}, "run_times": ["melt and quench of 2 cells with the learned potential PET-MAD, 64 runs (160 atoms): 2,686 to 5,239 s each on 4 vCPUs (AMD EPYC, Intel Xeon).", "r²SCAN relaxation, 127 runs (160 atoms): 99 to 911 s each on 16 vCPUs (AMD EPYC, Intel Xeon).", "HSE06 single point, 3 runs (160 atoms): 622 to 738 s each on 16 vCPUs (Intel Xeon)."]}